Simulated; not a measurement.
{"formula": "AgZrF6", "space_group": "P-1", "property": "a calculation that gave no result", "of": {"calculation": "magnetocrystalline anisotropy", "settings": {"functional": "r2SCAN", "self-consistent": false}}, "method": {"name": "magnetocrystalline anisotropy, for the crystal as relaxed in r²SCAN", "program": "dft"}, "notes": ["The remaining notes are on the crystal's structure and ground state.", "r²SCAN can choose the wrong magnetic order, or give one to a crystal that really has none."], "caution": "The crystal's structure or ground state is in some doubt; see the notes after the results.", "structure": {"cell": {"a": 5.294, "b": 5.248, "c": 5.757, "alpha": 64.97, "beta": 88.95, "gamma": 61.38}, "sites": [["Ag", "1a", 0, 0, 0], ["Zr", "1f", 0.5, 0, 0.5], ["F", "2i", 0.139, 0.1198, 0.2611], ["F", "2i", 0.2415, 0.1522, 0.7366], ["F", "2i", 0.4237, 0.4489, 0.2774]], "relaxed_in": "r²SCAN", "starting_structure": "a calculated one from the Alexandria database"}, "ground_state": {"method": "r²SCAN", "program": "dft", "energy_above_hull_meV_per_atom": 70, "magnetic_order": "antiferromagnetic"}, "notes_on_the_results": {"notes": ["The anisotropy is not settled, since second variation couldn't be solved, and self-consistent runs alone aren't made for an order of so low a symmetry. The finest k-mesh has 48 points, with a smearing of 0.05 eV.", "The remaining notes are on the crystal's structure and ground state.", "Learned potentials relaxed some other structures of this formula and put them higher, and DFT didn't calculate them, so one may still be lower.", "Without a U, the gap in r²SCAN of a compound with moments on an open d shell can be several times too narrow."]}, "run_times": {"this_calculation": ["r²SCAN single point with force-theorem magnetic anisotropy, stopped by an error (16 atoms, 48 k-points, spin-polarised): 27 s on 16 vCPUs (AMD EPYC).", "r²SCAN single point (16 atoms, 48 k-points, spin-polarised): 10 s on 16 vCPUs (AMD EPYC).", "pymatgen, Ewald sums of magnetic dipoles: 1 s on 4 vCPUs (AMD EPYC).", "Together these used 9.9 vCPU-minutes."]}}